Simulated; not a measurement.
{"formula": "YAg", "space_group": "Pm-3m", "property": "relaxed structure and ground state", "method": {"name": "optB86b-vdW", "program": "VASP 6.6.1", "in_general": "The crystal is relaxed with density functional theory in VASP, a plane-wave PAW code, using optB86b-vdW, a nonlocal van der Waals functional, with spin. DFT starts from a learned potential's guess (PET-MAD or PET-OMat) where that lies near the starting structure, and from the starting structure too where the guess goes far. A few collinear magnetic orders are tried wherever a moment survives, and the relaxation keeps the starting symmetry unless such an order lowers it. All this is at 0 K, for perfectly ordered crystals, without zero-point energy, spin–orbit coupling or a Hubbard U. VASP gives the energies, forces and stresses, and our own optimiser moves the atoms and the cell, with the stress corrected for the finite cutoff."}, "values": {"volume_Å3_per_atom": 23.41, "density_g_per_cm3": 6.98, "formation_energy_eV_per_atom": -0.368, "band_gap_eV": 0.0, "magnetic_order": "none"}, "structure": {"cell": {"a": 3.604}, "sites": [["Y", "1a", 0, 0, 0], ["Ag", "1b", 0.5, 0.5, 0.5]], "relaxed_in": "optB86b-vdW", "starting_structure": "a measured one from the Crystallography Open Database", "before_relaxation": {"space_group": "Pm-3m", "cell": {"a": 3.61}, "sites": [["Y", "1a", 0, 0, 0], ["Ag", "1b", 0.5, 0.5, 0.5]]}}, "measured": ["Measured at an unlisted temperature: a = 3.610 Å (IMD special report series 10, 303, 1964; COD 1509564). The relaxed volume is 0.5% smaller."], "notes_on_the_results": {"notes": ["Relaxed YAg: space group Pm-3m, 2 atoms in the primitive cell, 23.41 Å³ per atom, 6.98 g/cm³", "Neighbours: Y has 8 Ag at 3.12 Å and 6 Y at 3.60 Å. Ag has 8 Y at 3.12 Å and 6 Ag at 3.60 Å.", "Formation energy: −0.368 eV per atom, from hcp Y (space group P6_3/mmc) and fcc Ag (space group Fm-3m).", "Magnetism: no moments. No lower state came from starting with parallel or opposed spins.", "Band gap (optB86b-vdW): none, so it is a metal. The density of states at the Fermi level, averaged over about 0.1 eV, is 0.59 per eV per atom."]}, "run_times": {"this_calculation": ["VASP, optB86b-vdW single point, 6 runs (light settings): from 13 s (2 atoms, 864 k-points) to 70 s (4 atoms, 432 k-points, spin-polarised) on 16 vCPUs (Intel Xeon), summing to 3.6 min.", "The learned potential PET-OMat, finite-difference Hessian to precondition DFT's relaxation, 2 runs (2 atoms): 7 to 8 s each on 4 vCPUs (AMD EPYC).", "VASP, optB86b-vdW relaxation, 2 runs (2 atoms, 3 steps): 36 s (11×11×11 k-mesh) and 58 s (2,916 k-points) on 16 vCPUs (Intel Xeon).", "VASP, optB86b-vdW single point with band energies (2 atoms, 11×11×11 k-mesh, bands at 118 k-points): 34 s on 16 vCPUs (AMD EPYC).", "Together these used 93 vCPU-minutes."]}}